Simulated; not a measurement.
{"formula": "KF·2H2O", "space_group": "Pmc2_1", "property": "point defect", "of": {"defect": "Cl on O's site", "site": ["O", "2a", 0, 0.3009, 0.2903]}, "method": {"name": "HSE06 supercell at one k-point, with the atoms held where r²SCAN+rVV10 left them after a search in PBEsol, and corrected for its size", "program": "VASP 6.6.1, with our DFT code for the band gap and the permittivities, and pydefect 0.10.1 for the correction"}, "notes": ["Charges from +1 to −1 were calculated, in a supercell of 64 atoms whose images lie 9.6 Å apart. There, at one mean-value k-point, away from Γ, VASP relaxed 13 defect structures with PBEsol, and then, with r²SCAN+rVV10, the best at each charge that the defect held. A relaxation stops, often at its first step in the second functional, once it is predicted to gain under 4 meV more in the first or 8 meV in the second, and that gain is counted. One that runs out of steps may have up to 50 meV left. The size correction (after Kumagai and Oba) uses a static permittivity of 3.7 to 4.6 by axis. Of two sites it is on the one that is lowest at a charge of +1, by 0.02 eV in PBEsol. Its other charges were started only there, and on another site its levels may differ.", "Only the nearest neighbours are listed, so longer bonds may be left out.", "The remaining notes are on the crystal's structure and ground state.", "The gap in r²SCAN+rVV10 is typically 20 to 30% too narrow, by our tests."], "caution": "Some of these results are doubtful; see the notes after them.", "values": {"host_band_gap_eV": 7.27, "stable_charges": [1, -1], "transition_levels": [{"charges": "+1/-1", "above_valence_band_eV": 4.4, "below_conduction_band_eV": 2.88}]}, "structure": {"cell": {"a": 4.054, "b": 5.099, "c": 8.654}, "sites": [["K", "2a", 0, 0.1093, 0], ["O", "2a", 0, 0.3009, 0.2903], ["O", "2b", 0.5, 0.2068, 0.6048], ["H", "2b", 0.5, 0.2739, 0.7106], ["H", "2b", 0.5, 0.3621, 0.5386], ["H", "4c", 0.1906, 0.4054, 0.3228], ["F", "2b", 0.5, 0.4028, 0.893]], "relaxed_in": "r²SCAN+rVV10", "starting_structure": "a calculated one from the Materials Project"}, "ground_state": {"method": "r²SCAN+rVV10", "program": "our DFT code", "energy_above_hull_meV_per_atom": 0, "magnetic_order": "none"}, "notes_on_the_results": {"notes": ["VASP then ran HSE06 on three of the defect's structures and on the perfect cell, with the atoms held. Those are the states that were stable in r²SCAN or might become so, and the hybrid hasn't tested any other charge. The valence-band top is the perfect cell's highest level, moved by r²SCAN's step from its k-point to the true top, and the gap of 7.3 eV is HSE06's by our DFT code.", "As the Fermi level rises through the gap, the defect's charge goes from +1 to −1. (+1/−1) lies 4.40 eV above the valence-band top and 2.88 eV below the conduction-band bottom. It takes more than one electron at once (negative U), and there the charge 0 lies 1.45 eV higher.", "Counting from the valence-band top, the study from r²SCAN+rVV10's energies, in the same gap, has (+1/−1) at 4.24 eV.", "At a charge of +1, it has 1 H at 1.38 Å, where O had 2 H at 0.98 Å (of which 1 H is now 2.87 Å away), and lies 0.5 Å off the site, and one H atom has moved 2.4 Å away from the defect's site. At a charge of −1, it has 7 H at 2.32 to 3.16 Å and 3 K at 2.90 to 3.19 Å, where O had 4 H at 0.98 to 3.05 Å and 2 K at 2.70 to 2.77 Å, and lies 0.6 Å off the site, and 2 H atoms have moved 3.1 to 3.3 Å off their sites.", "At a charge of −1 at least one starting structure didn't settle, or rearranged the whole cell, and is left out.", "HSE06 often makes so wide a gap too narrow, by a few tenths of an eV or, in the widest, by over 2 eV, so levels may lie further from one edge or both than is given, and one just inside the true gap may be missed."], "on_the_method": {"known_error": "Twenty donors' levels were 0.13 eV from measured ones on average, but the eight deeper than 0.1 eV were 0.3 off and the worst 1.2."}}, "run_times": {"this_property": ["Our DFT code, r²SCAN single point, 2 runs (16 atoms): 8 s (48 k-points) and 15 s (210 k-points) on 4 vCPUs (AMD EPYC).", "Our DFT code, r²SCAN single point with band energies (16 atoms, 48 k-points, bands at 85 k-points): 7 s on 16 vCPUs (AMD EPYC).", "Our DFT code, r²SCAN single point with band energies, 2 runs (16 atoms, 48 k-points): 8 s (bands at 8 k-points) and 10 s (bands at 16 k-points) on 4 vCPUs (AMD EPYC).", "Our DFT code, HSE06 single point (16 atoms, 32 k-points): 20 s on 16 vCPUs (Intel Xeon).", "Our DFT code, r²SCAN single point with band energies (16 atoms, 108 k-points, bands at 4 k-points): 14 s on 4 vCPUs (Intel Xeon).", "Our DFT code, r²SCAN DFPT Γ-point phonons, permittivity and Born charges with their ground state (16 atoms, 48 k-points, further k-points of its own for the field's response): 39 s on 4 vCPUs (AMD EPYC 9R45).", "pydefect, finite-size charge corrections, 15 runs: 2 to 4 s each on 4 vCPUs, summing to 37 s.", "Its runs, timed or not, include those on the perfect crystal, and the semilocal search for the defect's structures."]}}